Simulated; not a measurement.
{"formula": "Bi2CoSnO6", "space_group": "P2_1/c", "property": "a calculation that gave no result", "of": {"calculation": "the electrons' response", "settings": {"functional": "hse06"}}, "method": {"name": "the electrons' response in HSE06, for the crystal as relaxed in r²SCAN+U (U = 2.3 eV on Co)", "program": "dft"}, "notes": ["The remaining notes are on the crystal's structure and ground state.", "In our tests on oxides, the gap in r²SCAN with a U missed measured ones by 0.5 eV on average, and was about as often too wide as too narrow.", "With spin–orbit coupling a gap in r²SCAN+U is usually too narrow, so it needn't be nearer the real one than the gap without.", "r²SCAN+U can choose the wrong magnetic order, or give one to a crystal that really has none."], "caution": "The crystal's structure or ground state is in some doubt; see the notes after the results.", "structure": {"cell": {"a": 5.52, "b": 5.895, "c": 9.603, "beta": 124.59}, "sites": [["Bi", "4e", 0.2408, 0.0475, 0.751], ["Co", "2a", 0, 0, 0], ["Sn", "2d", 0.5, 0, 0.5], ["O", "4e", 0.1361, 0.1825, 0.4506], ["O", "4e", 0.2743, 0.696, 0.4475], ["O", "4e", 0.3668, 0.0367, 0.2507]], "relaxed_in": "r²SCAN+U (U = 2.3 eV on Co)", "starting_structure": "a calculated one from the Alexandria database"}, "ground_state": {"method": "r²SCAN+U", "program": "dft", "energy_above_hull_meV_per_atom": 50, "magnetic_order": "antiferromagnetic"}, "notes_on_the_results": {"notes": ["The electrons did not reach self-consistency.", "The remaining notes are on the crystal's structure and ground state.", "The ground state's band edges weren't searched for again with spin–orbit coupling, so its gap with that may be too wide."]}, "run_times": {"this_calculation": ["HSE06 single point, with its SCF unconverged, 2 runs (40 atoms, 8 k-points, spin-polarised): 5.3 to 9.5 min each on 16 vCPUs (AMD EPYC)."]}}